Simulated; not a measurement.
{"formula": "Mg4Zn2In5", "space_group": "P2/m", "property": "plasma frequency and Fermi velocity", "method": {"name": "r²SCAN", "program": "The DFT code and BoltzTraP2 26.3.1", "known_error": "In our tests on 28 metals, its plasma frequencies missed the measured ones by 13% in the median and were mostly too high, most of all in the magnets Fe and FeSn, at 1.7 and 2.6 times the measured."}, "notes": ["BoltzTraP2 interpolated the bands from 13862 irreducible k-points. The sums over the Fermi surface are at 300 K, without spin–orbit coupling. The plasma frequency is Drude's, unscreened. All electrons are taken to have one mean free path λ, which isn't calculated. Correlations that make electrons heavier are left out."], "structure": {"cell": {"a": 7.75, "b": 3.246, "c": 9.449, "beta": 93.37}, "sites": [["Mg", "2m", 0.2625, 0, 0.5753], ["Mg", "2m", 0.3037, 0, 0.1374], ["Zn", "2n", 0.4279, 0.5, 0.3747], ["In", "1b", 0, 0.5, 0], ["In", "2n", 0.0536, 0.5, 0.3302], ["In", "2n", 0.3507, 0.5, 0.856]], "relaxed_in": "r²SCAN", "starting_structure": "a calculated one from the Alexandria database"}, "values": {"plasma_frequency_eV": 7.35, "rms_fermi_velocity_1e5_m_per_s": 11.2, "resistivity_times_mean_free_path_1e-16_ohm_m2": 10.8, "lowest_plasma_frequency_eV": 6.67, "highest_plasma_frequency_eV": 8.07, "resistivity_times_mean_free_path_along_best_axis_1e-16_ohm_m2": 9.41, "resistivity_times_mean_free_path_along_worst_axis_1e-16_ohm_m2": 12.5}, "ground_state": {"method": "r²SCAN", "program": "dft", "energy_above_hull_meV_per_atom": 33, "magnetic_order": "none"}, "notes_on_the_results": {"notes": ["The plasma frequency is 8.07 eV along b, 7.26 at 16° from a and 6.67 at 16° from the normal to the ab plane, with a root mean square of 7.35. On their own k-mesh, these sums have 0.36 states per eV and atom at the Fermi level.", "The resistivity times λ is 9.41 × 10⁻¹⁶ Ω m² along b, 11.0 at 11° from a and 12.5 at 11° from the normal to the ab plane, with a harmonic mean of 10.8."]}, "run_times": {"this_property": ["r²SCAN single point with band energies, 18 runs (11 atoms, 180 k-points): from 11 s (bands at 95 k-points) to 66 s (bands at 2,311 k-points) on 16 vCPUs (AMD EPYC), summing to 10 min.", "BoltzTraP2, band interpolation and Boltzmann transport, 4 runs (11 atoms): from 15 s (8 bands, 640 irreducible k-points) to 32 s (8 bands, 1,770 irreducible k-points) on 4 vCPUs (AMD EPYC), summing to 85 s.", "BoltzTraP2, band interpolation and Boltzmann transport, 2 runs (11 atoms, 8 bands): 88 s (4,962 irreducible k-points) and 12 min (13,862 irreducible k-points) on 32 vCPUs (Intel Xeon).", "Together these used 9.8 vCPU-hours."]}}